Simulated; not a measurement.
{"series": "Responses to fields and strains: Hf0.5Zr0.5O2 with n Ba on cation sites and n W on cation sites, in a cell of 32 formula units, stress-free", "what_changes": "the number n", "about": "These values are gathered from the members' own records, and the series may have further members that aren't given here. A pair of members is compared in the methods that have both. The methods disagree on it if two put it in opposite orders, each by more than any stated margin, and it's otherwise too close to tell if one is within that margin. Signs are counted likewise. A percentage is null where the mean size is within the margin. Agreement between methods doesn't show that they're right.", "quantities": [{"quantity": "the polar phase's mean static permittivity", "methods_and_checks": ["DFT, for one domain at 0 K, from structures that the learned potential PET-MAD proposed. Each functional has its own relaxations. Against measurements, the static permittivity of stress-free cells in r²SCAN+rVV10 had errors of −31 to +145% (8 values) in HfO2 and its alloys and −11 to +27% (6 values) in ZrO2 and its alloys."], "members": [{"member": "n = 0 (Hf16Zr16O64)", "r²SCAN+rVV10": 22.9, "r²SCAN": 23.6, "PBEsol": 24.2, "LDA": 22.7, "HSE06": 22.7}, {"member": "n = 1 (Hf15Zr15BaWO64)", "r²SCAN+rVV10": 25.1, "r²SCAN": 26.5, "PBEsol": 26.5, "LDA": 24.6, "HSE06": 26.0}, {"member": "n = 2 (Hf14Zr14Ba2W2O64)", "r²SCAN+rVV10": 29.2, "r²SCAN": 31.5, "PBEsol": 29.7, "LDA": 27.3, "HSE06": 30.7}], "agreement": {"margin": 0.3, "all methods": {"on_each_member's_sign": {"agree": 3, "disagree": 0}, "on_each_pair's_order": {"agree": 3, "disagree": 0}}, "r²SCAN against r²SCAN+rVV10": {"on_each_member's_sign": {"agree": 3, "disagree": 0}, "on_each_pair's_order": {"agree": 3, "disagree": 0}, "mean_difference": 1.47, "mean_absolute_difference_as_percent_of_the_mean_size": 5.7, "mean_absolute_difference_in_changes_between_members_as_percent_of_their_mean_size": 25.4}, "PBEsol against r²SCAN+rVV10": {"on_each_member's_sign": {"agree": 3, "disagree": 0}, "on_each_pair's_order": {"agree": 3, "disagree": 0}, "mean_difference": 1.07, "mean_absolute_difference_as_percent_of_the_mean_size": 4.1, "mean_absolute_difference_in_changes_between_members_as_percent_of_their_mean_size": 14.3}, "LDA against r²SCAN+rVV10": {"on_each_member's_sign": {"agree": 3, "disagree": 0}, "on_each_pair's_order": {"agree": 3, "disagree": 0}, "mean_difference": -0.867, "mean_absolute_difference_as_percent_of_the_mean_size": 3.4, "mean_absolute_difference_in_changes_between_members_as_percent_of_their_mean_size": 27.0}, "HSE06 against r²SCAN+rVV10": {"on_each_member's_sign": {"agree": 3, "disagree": 0}, "on_each_pair's_order": {"agree": 3, "disagree": 0}, "mean_difference": 0.733, "mean_absolute_difference_as_percent_of_the_mean_size": 3.4, "mean_absolute_difference_in_changes_between_members_as_percent_of_their_mean_size": 27.0}}}, {"quantity": "the polar phase's e33, in C/m²", "methods_and_checks": ["DFT, for one domain at 0 K, from structures that the learned potential PET-MAD proposed. Each functional has its own relaxations. Signs are for an axis along the polarisation, as counted from the fluorite structure. This quantity wasn't checked against measurements in HfO2 or ZrO2."], "members": [{"member": "n = 0 (Hf16Zr16O64)", "r²SCAN+rVV10": -1.52, "r²SCAN": -1.37, "PBEsol": -1.44, "LDA": -1.61, "HSE06": -1.35}, {"member": "n = 1 (Hf15Zr15BaWO64)", "r²SCAN+rVV10": -1.86, "r²SCAN": -1.89, "PBEsol": -1.7, "LDA": -1.87, "HSE06": -2.05}, {"member": "n = 2 (Hf14Zr14Ba2W2O64)", "r²SCAN+rVV10": -2.34, "r²SCAN": -2.25, "PBEsol": -1.87, "LDA": -1.96, "HSE06": -2.14}], "agreement": {"margin": 0.015, "all methods": {"on_each_member's_sign": {"agree": 3, "disagree": 0}, "on_each_pair's_order": {"agree": 3, "disagree": 0}}, "r²SCAN against r²SCAN+rVV10": {"on_each_member's_sign": {"agree": 3, "disagree": 0}, "on_each_pair's_order": {"agree": 3, "disagree": 0}, "mean_difference": 0.07, "mean_absolute_difference_as_percent_of_the_mean_size": 4.7, "mean_absolute_difference_in_changes_between_members_as_percent_of_their_mean_size": 22.0}, "PBEsol against r²SCAN+rVV10": {"on_each_member's_sign": {"agree": 3, "disagree": 0}, "on_each_pair's_order": {"agree": 3, "disagree": 0}, "mean_difference": 0.237, "mean_absolute_difference_as_percent_of_the_mean_size": 12.4, "mean_absolute_difference_in_changes_between_members_as_percent_of_their_mean_size": 47.6}, "LDA against r²SCAN+rVV10": {"on_each_member's_sign": {"agree": 3, "disagree": 0}, "on_each_pair's_order": {"agree": 3, "disagree": 0}, "mean_difference": 0.0933, "mean_absolute_difference_as_percent_of_the_mean_size": 8.4, "mean_absolute_difference_in_changes_between_members_as_percent_of_their_mean_size": 57.3}, "HSE06 against r²SCAN+rVV10": {"on_each_member's_sign": {"agree": 3, "disagree": 0}, "on_each_pair's_order": {"agree": 3, "disagree": 0}, "mean_difference": 0.06, "mean_absolute_difference_as_percent_of_the_mean_size": 9.8, "mean_absolute_difference_in_changes_between_members_as_percent_of_their_mean_size": 47.6}}}, {"quantity": "the polar phase's d33 with its plane clamped, in pm/V", "methods_and_checks": ["DFT, for one domain at 0 K, from structures that the learned potential PET-MAD proposed. Each functional has its own relaxations. Signs are for an axis along the polarisation, as counted from the fluorite structure. This quantity wasn't checked against measurements in HfO2 or ZrO2."], "members": [{"member": "n = 0 (Hf16Zr16O64)", "r²SCAN+rVV10": -3.88, "r²SCAN": -3.48, "PBEsol": -3.82, "LDA": -4.16, "HSE06": -3.32}, {"member": "n = 1 (Hf15Zr15BaWO64)", "r²SCAN+rVV10": -5.38, "r²SCAN": -5.44, "PBEsol": -5.06, "LDA": -5.47, "HSE06": -5.86}, {"member": "n = 2 (Hf14Zr14Ba2W2O64)", "note": "Its own record lists a doubt. The polar phase's softest strain has a modulus of 51 GPa in r²SCAN+rVV10, 45 GPa in r²SCAN, 61 GPa in PBEsol, 70 GPa in LDA and 40 GPa in HSE06, so the constants d that involve it are uncertain.", "r²SCAN+rVV10": -7.1, "r²SCAN": -6.91, "PBEsol": -5.82, "LDA": -6.08, "HSE06": -6.65}], "agreement": {"margin": 0.05, "all methods": {"on_each_member's_sign": {"agree": 3, "disagree": 0}, "on_each_pair's_order": {"agree": 3, "disagree": 0}}, "r²SCAN against r²SCAN+rVV10": {"on_each_member's_sign": {"agree": 3, "disagree": 0}, "on_each_pair's_order": {"agree": 3, "disagree": 0}, "mean_difference": 0.177, "mean_absolute_difference_as_percent_of_the_mean_size": 4.0, "mean_absolute_difference_in_changes_between_members_as_percent_of_their_mean_size": 14.3}, "PBEsol against r²SCAN+rVV10": {"on_each_member's_sign": {"agree": 3, "disagree": 0}, "on_each_pair's_order": {"agree": 3, "disagree": 0}, "mean_difference": 0.553, "mean_absolute_difference_as_percent_of_the_mean_size": 10.1, "mean_absolute_difference_in_changes_between_members_as_percent_of_their_mean_size": 37.9}, "LDA against r²SCAN+rVV10": {"on_each_member's_sign": {"agree": 3, "disagree": 0}, "on_each_pair's_order": {"agree": 3, "disagree": 0}, "mean_difference": 0.217, "mean_absolute_difference_as_percent_of_the_mean_size": 8.5, "mean_absolute_difference_in_changes_between_members_as_percent_of_their_mean_size": 40.4}, "HSE06 against r²SCAN+rVV10": {"on_each_member's_sign": {"agree": 3, "disagree": 0}, "on_each_pair's_order": {"agree": 3, "disagree": 0}, "mean_difference": 0.177, "mean_absolute_difference_as_percent_of_the_mean_size": 9.1, "mean_absolute_difference_in_changes_between_members_as_percent_of_their_mean_size": 32.3}}}, {"quantity": "the tetragonal phase's mean static permittivity", "methods_and_checks": ["DFT, for one domain at 0 K, from structures that the learned potential PET-MAD proposed. Each functional has its own relaxations. Against measurements, the static permittivity of stress-free cells in r²SCAN+rVV10 had errors of −31 to +145% (8 values) in HfO2 and its alloys and −11 to +27% (6 values) in ZrO2 and its alloys."], "members": [{"member": "n = 0 (Hf16Zr16O64)", "r²SCAN+rVV10": 60.2, "r²SCAN": 77.3, "PBEsol": 63.4, "LDA": 46.2, "HSE06": 62.9}, {"member": "n = 1 (Hf15Zr15BaWO64)", "note": "No value in r²SCAN+rVV10. It relaxed to a structure nearer to the polar phase."}, {"member": "n = 2 (Hf14Zr14Ba2W2O64)", "note": "In every method the tetragonal cell has distorted with the cell's own period, and only 46 to 54% of the Hf and Zr that could have eight bonds keep them. That can halve its permittivity.", "r²SCAN+rVV10": 38.1, "r²SCAN": 34.8, "PBEsol": 40.5, "LDA": 36.5, "HSE06": 33.7}], "agreement": {"margin": 0.5, "all methods": {"on_each_member's_sign": {"agree": 2, "disagree": 0}, "on_each_pair's_order": {"agree": 1, "disagree": 0}}, "r²SCAN against r²SCAN+rVV10": {"on_each_member's_sign": {"agree": 2, "disagree": 0}, "on_each_pair's_order": {"agree": 1, "disagree": 0}, "mean_difference": 6.9, "mean_absolute_difference_as_percent_of_the_mean_size": 20.8, "mean_absolute_difference_in_changes_between_members_as_percent_of_their_mean_size": 92.3}, "PBEsol against r²SCAN+rVV10": {"on_each_member's_sign": {"agree": 2, "disagree": 0}, "on_each_pair's_order": {"agree": 1, "disagree": 0}, "mean_difference": 2.8, "mean_absolute_difference_as_percent_of_the_mean_size": 5.7, "mean_absolute_difference_in_changes_between_members_as_percent_of_their_mean_size": 3.6}, "LDA against r²SCAN+rVV10": {"on_each_member's_sign": {"agree": 2, "disagree": 0}, "on_each_pair's_order": {"agree": 1, "disagree": 0}, "mean_difference": -7.8, "mean_absolute_difference_as_percent_of_the_mean_size": 15.9, "mean_absolute_difference_in_changes_between_members_as_percent_of_their_mean_size": 56.1}, "HSE06 against r²SCAN+rVV10": {"on_each_member's_sign": {"agree": 2, "disagree": 0}, "on_each_pair's_order": {"agree": 1, "disagree": 0}, "mean_difference": -0.85, "mean_absolute_difference_as_percent_of_the_mean_size": 7.2, "mean_absolute_difference_in_changes_between_members_as_percent_of_their_mean_size": 32.1}}}, {"quantity": "the monoclinic phase's mean static permittivity", "methods_and_checks": ["DFT, for one domain at 0 K, from structures that the learned potential PET-MAD proposed. Each functional has its own relaxations. Against measurements, the static permittivity of stress-free cells in r²SCAN+rVV10 had errors of −31 to +145% (8 values) in HfO2 and its alloys and −11 to +27% (6 values) in ZrO2 and its alloys."], "members": [{"member": "n = 0 (Hf16Zr16O64)", "r²SCAN+rVV10": 18.5, "r²SCAN": 18.8, "PBEsol": 19.4, "LDA": 18.5, "HSE06": 18.1}, {"member": "n = 1 (Hf15Zr15BaWO64)", "r²SCAN+rVV10": 20.0, "r²SCAN": 20.6, "PBEsol": 20.9, "LDA": 19.7, "HSE06": 20.6}, {"member": "n = 2 (Hf14Zr14Ba2W2O64)", "r²SCAN+rVV10": 23.6, "r²SCAN": 23.8, "PBEsol": 24.1, "LDA": 23.0, "HSE06": 23.0}], "agreement": {"margin": 0.2, "all methods": {"on_each_member's_sign": {"agree": 3, "disagree": 0}, "on_each_pair's_order": {"agree": 3, "disagree": 0}}, "r²SCAN against r²SCAN+rVV10": {"on_each_member's_sign": {"agree": 3, "disagree": 0}, "on_each_pair's_order": {"agree": 3, "disagree": 0}, "mean_difference": 0.367, "mean_absolute_difference_as_percent_of_the_mean_size": 1.8, "mean_absolute_difference_in_changes_between_members_as_percent_of_their_mean_size": 7.8}, "PBEsol against r²SCAN+rVV10": {"on_each_member's_sign": {"agree": 3, "disagree": 0}, "on_each_pair's_order": {"agree": 3, "disagree": 0}, "mean_difference": 0.767, "mean_absolute_difference_as_percent_of_the_mean_size": 3.7, "mean_absolute_difference_in_changes_between_members_as_percent_of_their_mean_size": 7.8}, "LDA against r²SCAN+rVV10": {"on_each_member's_sign": {"agree": 3, "disagree": 0}, "on_each_pair's_order": {"agree": 3, "disagree": 0}, "mean_difference": -0.3, "mean_absolute_difference_as_percent_of_the_mean_size": 1.4, "mean_absolute_difference_in_changes_between_members_as_percent_of_their_mean_size": 11.8}, "HSE06 against r²SCAN+rVV10": {"on_each_member's_sign": {"agree": 3, "disagree": 0}, "on_each_pair's_order": {"agree": 3, "disagree": 0}, "mean_difference": -0.133, "mean_absolute_difference_as_percent_of_the_mean_size": 2.6, "mean_absolute_difference_in_changes_between_members_as_percent_of_their_mean_size": 23.5}}}]}